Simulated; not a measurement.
{"formula": "Pd8BiAs2", "space_group": "P-1", "property": "electric field gradients and quadrupole couplings", "method": {"name": "r²SCAN", "program": "dft", "known_error": "In our tests on 74 crystals, 83 quadrupole couplings of various elements lay typically 10% from the measured ones, and within 25% four times in five, though small ones can be far off."}, "notes": ["The gradients are for atoms at rest. Vzz is the tensor's principal value of largest size. A coupling is the size of eQVzz/h, for the isotope's tabulated quadrupole moment Q (Stone, IAEA, INDC(NDS)-0833, 2021, and for Bi arXiv:2503.19488). A site's number counts its element's sites in the structure's order. The gradients are calculated with harder PAW data than usual, which can change the gradients at elements other than Bi by about a tenth.", "Spin–orbit coupling is left out, which can move the gradients at and beside Bi. In our tests it moved some heavy elements' by next to nothing, and Bi's in Bi₂Se₃ by over half."], "caution": "Some of these results are doubtful; see the notes after them.", "structure": {"cell": {"a": 4.839, "b": 5.728, "c": 7.368, "alpha": 110.75, "beta": 104.53, "gamma": 98.51}, "sites": [["Pd", "2i", 0.1532, 0.8926, 0.3628], ["Pd", "2i", 0.2006, 0.4247, 0.3911], ["Pd", "2i", 0.2476, 0.5837, 0.9562], ["Pd", "2i", 0.3865, 0.9078, 0.7647], ["Bi", "1a", 0, 0, 0], ["As", "2i", 0.4026, 0.3078, 0.6822]], "relaxed_in": "r²SCAN", "starting_structure": "a calculated one from the Alexandria database"}, "values": {"sites": {"Pd1": {"Vzz_1e21_V_per_m2": null}, "Pd2": {"Vzz_1e21_V_per_m2": null}, "Pd3": {"Vzz_1e21_V_per_m2": null}, "Pd4": {"Vzz_1e21_V_per_m2": null}, "Bi": {"Vzz_1e21_V_per_m2": 32.4, "asymmetry": 0.68, "Vzz_axis": "at 76° to its shortest bond (to Pd)", "isotope": "209Bi", "quadrupole_coupling_size_MHz": 331, "highest_NQR_line_MHz": 53.0}, "As": {"Vzz_1e21_V_per_m2": -5.03, "asymmetry": 0.14, "isotope": "75As", "quadrupole_coupling_size_MHz": 37.8, "highest_NQR_line_MHz": 19.0}}}, "ground_state": {"method": "r²SCAN", "program": "dft", "energy_above_hull_meV_per_atom": 0, "magnetic_order": "none"}, "notes_on_the_results": {"notes": ["In 10²¹ V/m², Vzz comes out as +2.43 (asymmetry 0.82) at Pd1, +5.0 (asymmetry 0.38) at Pd2, −5.05 (asymmetry 0.54) at Pd3 and +3.18 (asymmetry 0.98) at Pd4. That isn't given as a value, since it's what is left of large parts that cancel, on which our codes have disagreed.", "By Löwdin's projections, Bi's p orbital along the axis of Vzz holds 0.97 electrons, and the two across it 1.09 each on average. These counts move charge from anions to cations, so they compare only between sites with like neighbours, and to about 0.03 electron. In our tests an imbalance of under 0.2 electron followed the gradient poorly.", "At As, a coarser mesh of k-points may change the gradient by up to a quarter, or by 0.04 × 10²¹ V/m² where it is small.", "Where the asymmetry is near 1, Vzz's sign and axis say little."]}, "run_times": {"this_property": ["r²SCAN single point with electric field gradients, 2 runs (11 atoms, 800 eV cutoff): 55 s (560 k-points) and 2.6 min (1,215 k-points) on 16 vCPUs.", "r²SCAN single point (11 atoms, 560 k-points): 36 s on 16 vCPUs (AMD EPYC).", "Together these used 65 vCPU-minutes."]}}